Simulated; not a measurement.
{"subject": "Si₃Ge with C on 4.17% of the Si sites (1.5×10²¹ cm⁻³)", "series": ["Dopants on 4.17% of the Si sites of Si₃Ge (1.5×10²¹ cm⁻³)", "C on Si in Si₃Ge"], "host": {"name": "Si₃Ge", "space_group": "P-4m2", "conventional_vectors_ang": {"a": [0.0, -3.886, 0.0], "b": [3.886, 0.0, 0.0], "c": [0.0, 0.0, 5.493]}, "about": "Its lattice was relaxed beforehand in our DFT code, with r²SCAN. It's an ordered model of an alloy whose real crystals are usually disordered.", "conduction_edge_at": "M", "valence_edge_at": "Γ"}, "cell": {"about": "One neutral dopant in a periodic cell with the undoped lattice, so the dopants form an ordered array, all of them substitutional, with no pairs, clusters or compensating defects. It doesn't show whether so much can be dissolved, or how much of it would be active in a real sample. In particular, one neutral dopant can't form a negative DX centre by taking another's electron.", "formula": "Ge8Si23C", "nearest_dopants_apart_ang": 9.5, "vectors_ang": [[0.0, 7.771, 5.493], [7.771, 0.0, -5.493], [0.0, 7.771, -5.493]]}, "structure": {"method": "r²SCAN in VASP 6.6.1 (our patched build), on a k-mesh of 3×3×3, through Γ, with our own optimiser. PBEsol first relaxed 12 starts with no symmetry in a cell of 64 atoms: the dopant on each of the 2 distinct sites, and on the best one or two, with its neighbours moved out or in, with a bond broken in either of two ways, and shaken. r²SCAN then relaxed the lowest few there, each with the symmetry that it nearly had, and the best once more with no symmetry and a bond stretched. The lowest, and up to three others that might be lower at this concentration, were then relaxed in this cell. A form with less symmetry is taken only if it's lower by about 0.03 eV. In r²SCAN, a dopant whose valence differs from the replaced atom's began with a moment, and unless one is given lost it, or was lower without it. A hybrid's own relaxation, which wasn't run, might trap a carrier that this leaves free.", "site": "Si 1c, beside 4 Si", "point_group": "-42m", "keeps_the_site's_symmetry": true, "dopant's_move_ang": 0.0, "bonds_ang": ["Si 2.031", "Si 2.031", "Si 2.031", "Si 2.031"], "the_replaced_atom's_bonds_ang": ["Si 2.362", "Si 2.362", "Si 2.362", "Si 2.362"], "atoms_near_the_dopant_ang": ["C 0.000 0.000 0.000", "Si -1.671 0.000 -1.155", "Si 0.000 -1.671 1.155", "Si 0.000 1.671 1.155", "Si 1.671 0.000 -1.155", "Ge -1.892 -1.905 -2.685", "Ge 1.905 1.892 2.685", "Ge -1.892 1.905 -2.685", "Si 0.000 3.797 -0.015", "Ge 1.892 -1.905 -2.685", "Si 3.797 0.000 0.015", "Ge -1.905 -1.892 2.685", "Ge 1.892 1.905 -2.685", "Ge -1.905 1.892 2.685", "Si 0.000 -3.797 -0.015", "Ge 1.905 -1.892 2.685", "Si -3.797 0.000 0.015"], "other_forms": [{"energy_over_it_eV": 0.26, "site": "Si 2g, beside 2 Si and 2 Ge", "point_group": "mm2", "keeps_the_site's_symmetry": true, "dopant's_move_ang": 0.04, "bonds_ang": ["Si 2.006", "Si 2.006", "Ge 2.130", "Ge 2.130"]}], "notes": ["Another site or form lies close, and the other methods might prefer it."]}, "lattice_strain": {"method": "r²SCAN in VASP 6.6.1 (our patched build): the doped cell's stress, less the undoped cell's and corrected for the plane waves' cutoff and the forces left on its atoms, over the host's stiffness. This is the strain that would free the cell, to first order, averaged over the dopant's orientations. It includes the free carriers' own effect. The bands below are at the undoped lattice, and the gap's further change is the undoped host's under this strain, in r²SCAN.", "known_error": "Against measured lattices, for 17 dopants in Si, Ge, diamond, GaAs, GaSb and two oxides, the median error in the strain over the dopants' density was 0.25 Å³, or 9%, with every sign right, which passed our check. In those oxides, Nb's in SrTiO₃ was 1% too large, and Sn's in In₂O₃ 37% too small. It has no layered host.", "mean_linear_strain_percent": -1.228, "by_axis_percent": {"across c": -1.254, "along c": -1.175}, "linear_strain_over_the_dopants'_density_ang3": -8.14, "gap's_further_change_eV": -0.078}, "bands": {"method": "Each method is a self-consistent run in VASP 6.6.1 (our patched build) on the structure above, with a Gaussian smearing of 0.08 eV and no spin–orbit coupling. Our own script unfolds its orbitals by projecting them on the host's Bloch states. A doped cell's band edge is where most of the weight of the host's edge state has gone, so the dopant's own states may lie in the gap beyond it. Where the dopant splits degenerate states, an edge or valley is the mean of those that fold onto one k-point of the cell. Changes are from the same cell with no dopant, and an edge's own shift is against the mean potential at the cores of the host's atoms beyond the dopant's neighbours. A share on an atom is that of the weight within all the atoms' spheres. Carriers count as free where over half of their orbital (or 35%, if that gives a whole number of them) lies on the host's few states nearest the edge, or nearly all on its nearest dozen, and the edge itself holds some. Two filled orbitals that share one such state evenly count as one. The plane waves reach 430 eV, with the PAW files C_GW, Ge_GW and Si_GW.", "known_error": "For 11 isovalent dopants in tetrahedral hosts and In₂O₃, HSE06's change of gap, with the lattice free, always had the measured sign, and a median error of 0.02 eV, or 18% (15 to 34% in the meta-GGAs). It missed our check on the differences between one host's dopants. In our tests on F in ZnO and Al in Si, a cutoff of 620 eV with finer grids moved the meta-GGAs' change of gap, Fermi level and mass by at most 1%. For Al in 54 atoms of Si, a finer k-mesh moved HSE06's by 3%, 1% and under 1%. The array's shape matters. For 147 dopants in two shapes of cell, scaled to one concentration, r²SCAN's change of gap differed by a median of 0.012 eV (28% of it), and for one in ten by over 0.04 eV, or more than its own size.", "HSE06, a screened hybrid": {"k_mesh": "2×2×2, shifted off Γ", "spin": "It was run without spin.", "outcome": "It gives no free carriers.", "undoped_gap_eV": 0.905, "gap_change_eV": -0.051, "conduction_edge": {"shift_eV": -0.049, "weight_kept_percent": 98, "on_the_dopant_percent": 0.0}, "valence_edge": {"shift_eV": 0.002, "weight_kept_percent": 93, "on_the_dopant_percent": 2.6}, "gap_between_the_cell's_filled_and_empty_bands_at_the_k_points_run_eV": 0.854, "next_valleys": [{"band": "conduction", "at": "0.33 of the way from Γ to Z", "from_the_edge_when_undoped_eV": 0.18, "change_eV": 0.069}], "conduction_band_at_the_level_that_one_electron_for_each_dopant_would_reach": {"slope_over_the_undoped_band's": 0.96, "at_each_pair_of_k_points": [0.93, 0.96, 0.96, 0.96], "with_only_the_seven_nearest_put_down_to_the_array": 0.94, "with_the_array's_own_slowing": 0.92, "weight_kept_percent": 92, "on_the_dopant_percent": 1.8, "mostly_in_its_shell": "s", "on_the_replaced_atom_when_undoped_percent": 2.1}}, "r²SCAN, a meta-GGA": {"k_mesh": "6×6×6, shifted off Γ", "spin": "It was run without spin.", "outcome": "It gives no free carriers.", "undoped_gap_eV": 0.553, "gap_change_eV": -0.043, "conduction_edge": {"shift_eV": -0.047, "weight_kept_percent": 98, "on_the_dopant_percent": 0.0}, "valence_edge": {"shift_eV": -0.004, "weight_kept_percent": 93, "on_the_dopant_percent": 2.7}, "gap_between_the_cell's_filled_and_empty_bands_at_the_k_points_run_eV": 0.51, "next_valleys": [{"band": "conduction", "at": "0.33 of the way from Γ to Z", "from_the_edge_when_undoped_eV": 0.189, "change_eV": 0.062}], "conduction_band_at_the_level_that_one_electron_for_each_dopant_would_reach": {"slope_over_the_undoped_band's": 0.95, "at_each_pair_of_k_points": [0.91, 0.96, 0.95, 0.96], "with_only_the_seven_nearest_put_down_to_the_array": 0.93, "with_the_array's_own_slowing": 0.91, "weight_kept_percent": 91, "on_the_dopant_percent": 2.0, "mostly_in_its_shell": "s", "on_the_replaced_atom_when_undoped_percent": 2.1}}, "TASK, a meta-GGA made for band gaps": {"k_mesh": "6×6×6, shifted off Γ", "spin": "It was run without spin.", "outcome": "It gives no free carriers.", "undoped_gap_eV": 0.756, "gap_change_eV": -0.044, "conduction_edge": {"shift_eV": -0.054, "weight_kept_percent": 98, "on_the_dopant_percent": 0.0}, "valence_edge": {"shift_eV": -0.01, "weight_kept_percent": 93, "on_the_dopant_percent": 2.7}, "gap_between_the_cell's_filled_and_empty_bands_at_the_k_points_run_eV": 0.712, "next_valleys": [{"band": "conduction", "at": "0.33 of the way from Γ to Z", "from_the_edge_when_undoped_eV": 0.254, "change_eV": 0.073}], "conduction_band_at_the_level_that_one_electron_for_each_dopant_would_reach": {"slope_over_the_undoped_band's": 0.96, "at_each_pair_of_k_points": [0.95, 0.97, 0.96, 0.96], "with_only_the_seven_nearest_put_down_to_the_array": 0.94, "with_the_array's_own_slowing": 0.92, "weight_kept_percent": 91, "on_the_dopant_percent": 1.8, "mostly_in_its_shell": "s", "on_the_replaced_atom_when_undoped_percent": 2.0}}, "LAK, a meta-GGA made for gaps and bonding": {"k_mesh": "6×6×6, shifted off Γ", "spin": "It was run without spin.", "outcome": "It gives no free carriers.", "undoped_gap_eV": 0.929, "gap_change_eV": -0.044, "conduction_edge": {"shift_eV": -0.038, "weight_kept_percent": 98, "on_the_dopant_percent": 0.0}, "valence_edge": {"shift_eV": 0.006, "weight_kept_percent": 94, "on_the_dopant_percent": 2.5}, "gap_between_the_cell's_filled_and_empty_bands_at_the_k_points_run_eV": 0.885, "next_valleys": [{"band": "conduction", "at": "0.33 of the way from Γ to Z", "from_the_edge_when_undoped_eV": 0.156, "change_eV": 0.051}], "conduction_band_at_the_level_that_one_electron_for_each_dopant_would_reach": {"slope_over_the_undoped_band's": 0.94, "at_each_pair_of_k_points": [0.87, 0.95, 0.95, 0.95], "with_only_the_seven_nearest_put_down_to_the_array": 0.92, "with_the_array's_own_slowing": 0.89, "weight_kept_percent": 89, "on_the_dopant_percent": 2.3, "mostly_in_its_shell": "s", "on_the_replaced_atom_when_undoped_percent": 2.1}}, "agreement": "The methods agree on the number of free carriers. At the undoped lattice the gap narrows in HSE06, r²SCAN, TASK and LAK."}, "run_times": ["PBEsol relaxation of a doped cell in VASP, 12 runs (64 atoms): 275 to 648 s each on 8 vCPUs (AMD EPYC, Intel Xeon).", "r²SCAN relaxation of a doped cell in VASP, 2 runs (64 atoms): 382 to 977 s each on 16 vCPUs (AMD EPYC, Intel Xeon).", "r²SCAN relaxation of a doped cell in VASP (64 atoms): 1,203 s on 32 vCPUs (Intel Xeon).", "r²SCAN relaxation of a doped cell in VASP, 2 runs (32 atoms): 323 to 389 s each on 8 vCPUs (AMD EPYC).", "r²SCAN stress of the doped cell in VASP (32 atoms): 741 s on 16 vCPUs (Intel Xeon).", "r²SCAN stress of the undoped cell in VASP (32 atoms): 831 s on 16 vCPUs (Intel Xeon).", "r²SCAN bands of the doped cell in VASP (32 atoms): 320 s on 16 vCPUs (Intel Xeon).", "r²SCAN bands of the undoped cell in VASP (32 atoms): 266 s on 16 vCPUs (Intel Xeon).", "TASK bands of the doped cell in VASP (32 atoms): 512 s on 16 vCPUs (AMD EPYC).", "TASK bands of the undoped cell in VASP (32 atoms): 329 s on 16 vCPUs (Intel Xeon).", "LAK bands of the doped cell in VASP (32 atoms): 388 s on 16 vCPUs (AMD EPYC).", "LAK bands of the undoped cell in VASP (32 atoms): 446 s on 16 vCPUs (Intel Xeon).", "HSE06 bands of the doped cell in VASP (32 atoms): 1,010 s on 16 vCPUs (AMD EPYC).", "HSE06 bands of the undoped cell in VASP (32 atoms): 777 s on 16 vCPUs (Intel Xeon)."]}